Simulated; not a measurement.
{"pair": "As–Pt", "atomic_numbers": [33, 78], "series": ["Short-range repulsion between As and another atom", "Short-range repulsion between Pt and another atom"], "about": "The energy of two neutral atoms as they're pushed together, over that of the separate atoms in the same method. It sets how an ion scatters and slows in plasma etching, sputtering and implantation. Each value is that of the lowest electronic state found with the nuclei at rest. A real collision can be too fast to stay in that state, and can eject electrons, and in a solid the neighbours change the last few eV.", "method": "All-electron calculations in PySCF, spin-unrestricted, with scalar relativity (spin-free X2C), Gaussian nuclei, density fitting and no spin–orbit coupling. The basis is Dyall's uncontracted all-electron triple-zeta one, to which we added even-tempered diffuse functions, and d and f functions in its gaps. It has no counterpoise correction. Of the functionals, r²SCAN is the main one, and only ωB97M-V has a term for dispersion.", "search": "At each distance r²SCAN searched the spins and the numbers of filled σ, π, δ and φ orbitals, in the like double-zeta basis, with real orbitals and the symmetry C2v. It moved one electron at a time, tried the neighbouring distances' configurations and orbitals, and tried opposite spins on the two atoms. The other methods ranked up to twelve of its configurations within 2 eV of its lowest, in that basis. Its own lowest few and each of theirs were then run in the triple-zeta basis, where each method gives its lowest. They all start from r²SCAN's orbitals, so they can miss a state that it puts higher or lacks, as where Hartree–Fock would part the two spins further, or slide into another of the same symmetry. No solution's stability was tested, so one may be a saddle point, and too high. For each free atom, up to eight within 2 eV were run in every method. A d-block atom was also run from every high-spin filling of its s and d orbitals, and of their hybrids. Under about 100 eV, Hartree–Fock then made a like search of its own for the pair, and gives the lower of its two results. MP2 and CCSD(T) weren't run on that search's states.", "correlated_methods": "CCSD(T) is unrestricted MP2 in the triple-zeta basis, plus the difference between CCSD(T) and MP2 in the double-zeta one, without its highest empty orbitals. For the pair it's the lowest over the configurations that are lowest in r²SCAN, ωB97M-V or MP2. A run with an amplitude over 0.6 has broken down, and isn't counted, for the pair or for an atom. CCSD(T) also needs the same Hartree–Fock determinant in both bases. So under 100 eV it isn't given where a jump in the difference between their MP2 correlation energies suggests otherwise, as at about 0.2% of points. MP2 and CCSD(T) correlate the outer 15 of the 111 electrons, and are given only at distances where a gap still lies between those and the rest. In MP2 tests of four heavy pairs that freeze shallow shells, that raised the repulsion by up to 4% at 20 to 110 eV, and by up to 16% at a few eV.", "formulas": "ZBL, Kr–C and Molière aren't calculations of this pair. They're the general screened Coulomb formulas that simulators of sputtering and implantation use, with the last two on Firsov's screening length, as in SDTrimSP's manual (Mutzke et al., report IPP 2019-02).", "numerical_checks": "A sample of 89 pairs was searched again, about twice as widely. Atoms with open d shells are the hardest to search, and there is one such atom in 39 of those pairs, and two in 14. Of the sample's 1845 distances, the second search was over 0.05 eV lower at 5 (at worst by 0.08 eV, for Mg–La at 2.2 Å, or 4% of its energy of 2.11 eV), and the first at 4 (at worst by 0.12 eV, for Br–Zr at 2 Å, or 7.1% of its energy of -1.67 eV). At 24 test geometries of 12 pairs, a much finer grid, exact integrals on the same density, and dropping fewer nearly dependent functions each moved r²SCAN's repulsion by at most 0.004 eV, and at most 0.7%.", "lab_check": "This sort of pair hasn't been checked against measurements, which we have only for pairs of noble gases. Pairs of noble gases missed our check against 26 curves of 14 pairs, which were fitted to the scattering of fast beams between 1954 and 1974, and mostly come from one review (Leonas, Sov. Phys. Usp. 15, 266 (1973)). At the middles of those curves, from 0.4 to 78 eV, r²SCAN's closest approach is off by a mean 5.4% (the mark was 5%, the signed mean is +3.7% and the worst 13%), CCSD(T)'s by 5.4% and the ZBL formula's by 9.7%. In its changes between pairs, of a mean 0.61 Å, r²SCAN is off by 21% (the mark was a third), with the right sign in 219 of the 222 over 0.1 Å.", "doubts": ["All the methods lack spin–orbit coupling, which is strong in Pt. In rough tests of six pairs with W, Pt, Pb or Bi (smeared r²SCAN without spin, in the double-zeta basis), it raised the repulsion by 8 to 48% at 2 to 5 eV, and moved it by up to 5% near 35 eV, and by at most 0.6% over 200 eV. So the last few eV are probably too low, and the free atom's spin needn't be the real one's."], "free_atoms_in_r²SCAN": {"As": {"spin": 3, "highest_filled_level_eV": -6.31}, "Pt": {"spin": 2, "highest_filled_level_eV": -5.54}}, "energies_eV": [{"distance_Å": 0.35, "r²SCAN": 8836.1, "LDA": 8815.9, "PBE0": 8830.5, "ωB97M-V": 8835.0, "Hartree–Fock": 8839.8, "ZBL": 9730.4, "Kr–C": 8798.2, "Molière": 10007.8}, {"distance_Å": 0.4, "r²SCAN": 6057.3, "LDA": 6040.9, "PBE0": 6053.4, "ωB97M-V": 6057.0, "Hartree–Fock": 6061.8, "ZBL": 6702.5, "Kr–C": 6006.6, "Molière": 7146.7}, {"distance_Å": 0.45, "r²SCAN": 4276.6, "LDA": 4262.9, "PBE0": 4273.9, "ωB97M-V": 4276.8, "Hartree–Fock": 4281.8, "ZBL": 4747.5, "Kr–C": 4211.6, "Molière": 5211.7}, {"distance_Å": 0.5, "r²SCAN": 3058.4, "LDA": 3046.8, "PBE0": 3056.5, "ωB97M-V": 3059.0, "Hartree–Fock": 3064.2, "MP2": 3061.9, "CCSD(T)": 3062.3, "ZBL": 3439.6, "Kr–C": 3019.0, "Molière": 3859.7}, {"distance_Å": 0.6, "r²SCAN": 1599.8, "LDA": 1592.0, "PBE0": 1598.9, "ωB97M-V": 1600.4, "Hartree–Fock": 1602.7, "MP2": 1600.2, "CCSD(T)": 1600.7, "ZBL": 1903.0, "Kr–C": 1635.1, "Molière": 2187.4}, {"distance_Å": 0.7, "r²SCAN": 895.1, "LDA": 889.2, "PBE0": 894.7, "ωB97M-V": 895.7, "Hartree–Fock": 897.8, "MP2": 895.6, "CCSD(T)": 896.0, "ZBL": 1109.8, "Kr–C": 933.9, "Molière": 1278.1}, {"distance_Å": 0.8, "r²SCAN": 531.8, "LDA": 527.1, "PBE0": 531.8, "ωB97M-V": 532.4, "Hartree–Fock": 535.3, "MP2": 533.2, "CCSD(T)": 533.5, "ZBL": 673.1, "Kr–C": 554.2, "Molière": 762.9}, {"distance_Å": 0.9, "r²SCAN": 326.9, "LDA": 322.9, "PBE0": 327.2, "ωB97M-V": 327.6, "Hartree–Fock": 331.1, "MP2": 328.8, "CCSD(T)": 329.2, "ZBL": 421.2, "Kr–C": 338.1, "Molière": 462.7}, {"distance_Å": 1.0, "r²SCAN": 203.4, "LDA": 200.0, "PBE0": 203.9, "ωB97M-V": 204.5, "Hartree–Fock": 208.1, "MP2": 205.3, "CCSD(T)": 205.9, "ZBL": 270.5, "Kr–C": 210.5, "Molière": 284.2}, {"distance_Å": 1.1, "r²SCAN": 125.7, "LDA": 123.0, "PBE0": 126.3, "ωB97M-V": 126.8, "Hartree–Fock": 129.9, "MP2": 127.1, "CCSD(T)": 127.8, "ZBL": 177.7, "Kr–C": 133.1, "Molière": 176.3}, {"distance_Å": 1.2, "r²SCAN": 77.02, "LDA": 74.3, "PBE0": 77.48, "ωB97M-V": 77.89, "Hartree–Fock": 81.05, "MP2": 77.83, "CCSD(T)": 78.58, "ZBL": 119.2, "Kr–C": 85.11, "Molière": 110.3}, {"distance_Å": 1.3, "r²SCAN": 46.25, "LDA": 43.88, "PBE0": 46.72, "ωB97M-V": 47.08, "Hartree–Fock": 50.56, "MP2": 46.72, "CCSD(T)": 47.5, "ZBL": 81.41, "Kr–C": 54.93, "Molière": 69.47}, {"distance_Å": 1.4, "r²SCAN": 26.88, "LDA": 24.75, "PBE0": 27.35, "ωB97M-V": 27.68, "Hartree–Fock": 31.18, "MP2": 27.11, "CCSD(T)": 27.91, "ZBL": 56.55, "Kr–C": 35.71, "Molière": 44.02}, {"distance_Å": 1.5, "r²SCAN": 14.61, "LDA": 12.66, "PBE0": 15.08, "ωB97M-V": 15.38, "Hartree–Fock": 18.85, "MP2": 14.68, "CCSD(T)": 15.49, "ZBL": 39.89, "Kr–C": 23.36, "Molière": 28.04}, {"distance_Å": 1.6, "r²SCAN": 6.853, "LDA": 5.051, "PBE0": 7.331, "ωB97M-V": 7.616, "Hartree–Fock": 11.06, "MP2": 6.813, "CCSD(T)": 7.617, "ZBL": 28.53, "Kr–C": 15.35, "Molière": 17.94}, {"distance_Å": 1.8, "r²SCAN": -0.905, "LDA": -2.497, "PBE0": -0.421, "ωB97M-V": -0.152, "Hartree–Fock": 3.246, "MP2": -1.058, "CCSD(T)": -0.313, "ZBL": 15.13, "Kr–C": 6.716, "Molière": 7.426}, {"distance_Å": 2.0, "r²SCAN": -3.421, "LDA": -4.884, "PBE0": -2.937, "ωB97M-V": -2.666, "Hartree–Fock": 0.519, "MP2": -3.532, "CCSD(T)": -2.961, "ZBL": 8.341, "Kr–C": 2.976, "Molière": 3.113}], "closest_approach": {"about": "The turning point of a head-on collision with that energy in the centre-of-mass frame, by interpolating each method's energies.", "values": [{"energy_eV": 1, "distance_Å": {"r²SCAN": 1.726, "LDA": 1.681, "PBE0": 1.742, "ωB97M-V": 1.751, "Hartree–Fock": 1.936, "MP2": 1.722, "CCSD(T)": 1.747, "ZBL": 2.789, "Kr–C": 2.272, "Molière": 2.265}, "formulas'_errors_in_%_of_r²SCAN's_distance": {"ZBL": 61.5, "Kr–C": 31.6, "Molière": 31.2}, "of_the_methods_but_Hartree–Fock": {"spread_in_%_of_r²SCAN's_distance": 4.1, "against_ZBL": "all stop the atoms closer together"}}, {"energy_eV": 3, "distance_Å": {"r²SCAN": 1.674, "LDA": 1.638, "PBE0": 1.685, "ωB97M-V": 1.692, "Hartree–Fock": 1.811, "MP2": 1.671, "CCSD(T)": 1.69, "ZBL": 2.368, "Kr–C": 1.998, "Molière": 2.009}, "formulas'_errors_in_%_of_r²SCAN's_distance": {"ZBL": 41.5, "Kr–C": 19.4, "Molière": 20.0}, "of_the_methods_but_Hartree–Fock": {"spread_in_%_of_r²SCAN's_distance": 3.2, "against_ZBL": "all stop the atoms closer together"}}, {"energy_eV": 10, "distance_Å": {"r²SCAN": 1.554, "LDA": 1.53, "PBE0": 1.56, "ωB97M-V": 1.564, "Hartree–Fock": 1.618, "MP2": 1.554, "CCSD(T)": 1.564, "ZBL": 1.938, "Kr–C": 1.703, "Molière": 1.732}, "formulas'_errors_in_%_of_r²SCAN's_distance": {"ZBL": 24.7, "Kr–C": 9.6, "Molière": 11.5}, "of_the_methods_but_Hartree–Fock": {"spread_in_%_of_r²SCAN's_distance": 2.2, "against_ZBL": "all stop the atoms closer together"}}, {"energy_eV": 30, "distance_Å": {"r²SCAN": 1.38, "LDA": 1.368, "PBE0": 1.383, "ωB97M-V": 1.385, "Hartree–Fock": 1.408, "MP2": 1.382, "CCSD(T)": 1.387, "ZBL": 1.585, "Kr–C": 1.441, "Molière": 1.485}, "formulas'_errors_in_%_of_r²SCAN's_distance": {"ZBL": 14.8, "Kr–C": 4.4, "Molière": 7.6}, "of_the_methods_but_Hartree–Fock": {"spread_in_%_of_r²SCAN's_distance": 1.4, "against_ZBL": "all stop the atoms closer together"}}, {"energy_eV": 100, "distance_Å": {"r²SCAN": 1.147, "LDA": 1.142, "PBE0": 1.148, "ωB97M-V": 1.149, "Hartree–Fock": 1.155, "MP2": 1.149, "CCSD(T)": 1.151, "ZBL": 1.245, "Kr–C": 1.164, "Molière": 1.221}, "formulas'_errors_in_%_of_r²SCAN's_distance": {"ZBL": 8.6, "Kr–C": 1.4, "Molière": 6.5}, "of_the_methods_but_Hartree–Fock": {"spread_in_%_of_r²SCAN's_distance": 0.8, "against_ZBL": "all stop the atoms closer together"}}, {"energy_eV": 300, "distance_Å": {"r²SCAN": 0.918, "LDA": 0.915, "PBE0": 0.918, "ωB97M-V": 0.919, "Hartree–Fock": 0.921, "MP2": 0.919, "CCSD(T)": 0.92, "ZBL": 0.976, "Kr–C": 0.925, "Molière": 0.989}, "formulas'_errors_in_%_of_r²SCAN's_distance": {"ZBL": 6.3, "Kr–C": 0.7, "Molière": 7.7}, "of_the_methods_but_Hartree–Fock": {"spread_in_%_of_r²SCAN's_distance": 0.5, "against_ZBL": "all stop the atoms closer together"}}, {"energy_eV": 1000, "distance_Å": {"r²SCAN": 0.68, "LDA": 0.679, "PBE0": 0.68, "ωB97M-V": 0.68, "Hartree–Fock": 0.68, "MP2": 0.68, "CCSD(T)": 0.68, "ZBL": 0.72, "Kr–C": 0.687, "Molière": 0.747}, "formulas'_errors_in_%_of_r²SCAN's_distance": {"ZBL": 5.9, "Kr–C": 1.1, "Molière": 9.9}, "of_the_methods_but_Hartree–Fock": {"spread_in_%_of_r²SCAN's_distance": 0.2, "against_ZBL": "all stop the atoms closer together"}}, {"energy_eV": 3000, "distance_Å": {"r²SCAN": 0.503, "LDA": 0.502, "PBE0": 0.503, "ωB97M-V": 0.503, "Hartree–Fock": 0.503, "MP2": 0.503, "CCSD(T)": 0.503, "ZBL": 0.522, "Kr–C": 0.501, "Molière": 0.544}, "formulas'_errors_in_%_of_r²SCAN's_distance": {"ZBL": 3.8, "Kr–C": -0.4, "Molière": 8.1}, "of_the_methods_but_Hartree–Fock": {"spread_in_%_of_r²SCAN's_distance": 0.1, "against_ZBL": "all stop the atoms closer together"}}]}, "momentum_transfer_cross_section": {"about": "The classical scattering integral of 1 − cos θ over the impact area, at that energy in the centre-of-mass frame, by our own quadrature. A calculated curve counts only where it's positive, so the pair's attraction is left out. The nuclear stopping is the energy that the moving atom loses to one at rest, integrated over the impact area, and so is that area times half its loss in a head-on collision. It's for the elements' mean masses, and leaves out electronic stopping.", "values": [{"energy_eV": 100, "area_Å²": {"r²SCAN": 4.69, "LDA": 4.64, "PBE0": 4.7, "ωB97M-V": 4.71, "MP2": 4.71, "CCSD(T)": 4.73, "ZBL": 5.62, "Kr–C": 4.84, "Molière": 5.26}, "formulas'_errors_in_%_of_r²SCAN's_area": {"ZBL": 19.7, "Kr–C": 3.1, "Molière": 12.0}, "nuclear_stopping": {"As on Pt": {"energy_in_the_laboratory_eV": 138, "eV_Å²": {"r²SCAN": 261.0, "ZBL": 312.0}}, "Pt on As": {"energy_in_the_laboratory_eV": 360, "eV_Å²": {"r²SCAN": 678.0, "ZBL": 812.0}}}}, {"energy_eV": 300, "area_Å²": {"r²SCAN": 3.12, "LDA": 3.1, "PBE0": 3.12, "ωB97M-V": 3.12, "MP2": 3.13, "CCSD(T)": 3.13, "ZBL": 3.52, "Kr–C": 3.14, "Molière": 3.54}, "formulas'_errors_in_%_of_r²SCAN's_area": {"ZBL": 12.9, "Kr–C": 0.8, "Molière": 13.5}, "nuclear_stopping": {"As on Pt": {"energy_in_the_laboratory_eV": 415, "eV_Å²": {"r²SCAN": 519.0, "ZBL": 586.0}}, "Pt on As": {"energy_in_the_laboratory_eV": 1081, "eV_Å²": {"r²SCAN": 1350.0, "ZBL": 1530.0}}}}, {"energy_eV": 1000, "area_Å²": {"r²SCAN": 1.77, "LDA": 1.76, "PBE0": 1.77, "ωB97M-V": 1.77, "MP2": 1.77, "CCSD(T)": 1.77, "ZBL": 1.98, "Kr–C": 1.8, "Molière": 2.1}, "formulas'_errors_in_%_of_r²SCAN's_area": {"ZBL": 11.8, "Kr–C": 1.6, "Molière": 18.9}, "nuclear_stopping": {"As on Pt": {"energy_in_the_laboratory_eV": 1384, "eV_Å²": {"r²SCAN": 982.0, "ZBL": 1100.0}}, "Pt on As": {"energy_in_the_laboratory_eV": 3604, "eV_Å²": {"r²SCAN": 2560.0, "ZBL": 2860.0}}}}, {"energy_eV": 3000, "area_Å²": {"r²SCAN": 0.984, "LDA": 0.982, "PBE0": 0.984, "ωB97M-V": 0.984, "MP2": 0.984, "CCSD(T)": 0.984, "ZBL": 1.08, "Kr–C": 0.991, "Molière": 1.18}, "formulas'_errors_in_%_of_r²SCAN's_area": {"ZBL": 9.7, "Kr–C": 0.6, "Molière": 19.4}, "nuclear_stopping": {"As on Pt": {"energy_in_the_laboratory_eV": 4152, "eV_Å²": {"r²SCAN": 1640.0, "ZBL": 1800.0}}, "Pt on As": {"energy_in_the_laboratory_eV": 10812, "eV_Å²": {"r²SCAN": 4270.0, "ZBL": 4680.0}}}}]}, "electronic_states": {"about": "In r²SCAN. The screening is the energy as a share of the bare nuclei's repulsion. The spin is the excess of electrons with one spin over those with the other, or 2S. Where S² is well over S(S + 1), the determinant mixes several spin states, and its spin needn't be the true ground state's. Other methods' spins are given where their lowest configuration's differs. A dipole is positive if the second atom's end is. The next configuration's energy is over the lowest's, and is given only where one that was run lies within 1 eV. It has to differ in its numbers of σ, π, δ or φ electrons, or of doubly filled orbitals.", "values": [{"distance_Å": 0.35, "screening": 0.0834, "electrons": "40 σ, 47 π, 20 δ, 4 φ", "spin": 1, "S²": 0.85, "highest_filled_level_eV": -3.57, "dipole_D": -2.23, "starts_tried": 13}, {"distance_Å": 0.4, "screening": 0.0654, "electrons": "40 σ, 47 π, 20 δ, 4 φ", "spin": 1, "S²": 0.77, "highest_filled_level_eV": -4.1, "dipole_D": -1.46, "next_configuration_eV": 0.63, "starts_tried": 14}, {"distance_Å": 0.45, "screening": 0.0519, "electrons": "40 σ, 47 π, 20 δ, 4 φ", "spin": 1, "S²": 0.77, "highest_filled_level_eV": -4.55, "dipole_D": -3.14, "starts_tried": 11}, {"distance_Å": 0.5, "screening": 0.0413, "electrons": "40 σ, 47 π, 20 δ, 4 φ", "spin": 1, "S²": 0.76, "highest_filled_level_eV": -4.34, "dipole_D": -4.45, "starts_tried": 10}, {"distance_Å": 0.6, "screening": 0.0259, "electrons": "40 σ, 47 π, 20 δ, 4 φ", "spin": 1, "S²": 0.76, "highest_filled_level_eV": -4.29, "dipole_D": -3.34, "starts_tried": 8}, {"distance_Å": 0.7, "screening": 0.0169, "electrons": "40 σ, 47 π, 20 δ, 4 φ", "spin": 1, "S²": 0.76, "highest_filled_level_eV": -4.54, "dipole_D": -2.71, "starts_tried": 7}, {"distance_Å": 0.8, "screening": 0.0115, "electrons": "40 σ, 47 π, 20 δ, 4 φ", "spin": 1, "S²": 0.75, "highest_filled_level_eV": -4.87, "dipole_D": -2.01, "starts_tried": 6}, {"distance_Å": 0.9, "screening": 0.00794, "electrons": "40 σ, 47 π, 20 δ, 4 φ", "spin": 1, "S²": 0.75, "highest_filled_level_eV": -4.99, "dipole_D": -1.04, "starts_tried": 11}, {"distance_Å": 1.0, "screening": 0.00549, "electrons": "41 σ, 46 π, 20 δ, 4 φ", "spin": 3, "S²": 3.76, "highest_filled_level_eV": -4.97, "dipole_D": -1.93, "next_configuration_eV": 0.75, "starts_tried": 13}, {"distance_Å": 1.1, "screening": 0.00373, "electrons": "41 σ, 46 π, 20 δ, 4 φ", "spin": 3, "S²": 3.76, "highest_filled_level_eV": -5.05, "dipole_D": -1.29, "next_configuration_eV": 0.57, "starts_tried": 11}, {"distance_Å": 1.2, "screening": 0.00249, "electrons": "42 σ, 45 π, 20 δ, 4 φ", "spin": 1, "S²": 0.76, "highest_filled_level_eV": -4.54, "dipole_D": -1.27, "spin_in_other_methods": {"Hartree–Fock": 3}, "next_configuration_eV": 0.42, "starts_tried": 17}, {"distance_Å": 1.3, "screening": 0.00162, "electrons": "42 σ, 45 π, 20 δ, 4 φ", "spin": 1, "S²": 0.76, "highest_filled_level_eV": -4.4, "dipole_D": -0.73, "spin_in_other_methods": {"Hartree–Fock": 3}, "next_configuration_eV": 0.99, "starts_tried": 22}, {"distance_Å": 1.4, "screening": 0.00102, "electrons": "42 σ, 45 π, 20 δ, 4 φ", "spin": 1, "S²": 0.76, "highest_filled_level_eV": -4.35, "dipole_D": -0.34, "starts_tried": 22}, {"distance_Å": 1.5, "screening": 0.000591, "electrons": "42 σ, 45 π, 20 δ, 4 φ", "spin": 1, "S²": 0.76, "highest_filled_level_eV": -4.36, "dipole_D": -0.09, "starts_tried": 25}, {"distance_Å": 1.6, "screening": 0.000296, "electrons": "42 σ, 45 π, 20 δ, 4 φ", "spin": 1, "S²": 0.76, "highest_filled_level_eV": -4.43, "dipole_D": 0.06, "starts_tried": 25}, {"distance_Å": 1.8, "screening": -4.39e-05, "electrons": "42 σ, 45 π, 20 δ, 4 φ", "spin": 1, "S²": 0.76, "highest_filled_level_eV": -4.65, "dipole_D": 0.16, "starts_tried": 26}, {"distance_Å": 2.0, "screening": -0.000185, "electrons": "42 σ, 45 π, 20 δ, 4 φ", "spin": 1, "S²": 0.76, "highest_filled_level_eV": -4.92, "dipole_D": 0.06, "starts_tried": 27}]}, "convergence_with_the_basis": [{"distance_Å": 0.5, "r²SCAN_eV": {"double_zeta": 3088.0, "triple_zeta": 3058.4, "quadruple_zeta": 3053.7}, "triple_over_quadruple_in_%": 0.2}, {"distance_Å": 0.9, "r²SCAN_eV": {"double_zeta": 330.3, "triple_zeta": 326.9, "quadruple_zeta": 325.0}, "triple_over_quadruple_in_%": 0.6}, {"distance_Å": 1.4, "r²SCAN_eV": {"double_zeta": 27.22, "triple_zeta": 26.88, "quadruple_zeta": 26.74}, "triple_over_quadruple_in_%": 0.5}, {"distance_Å": 1.6, "r²SCAN_eV": {"double_zeta": 6.974, "triple_zeta": 6.853, "quadruple_zeta": 6.788}, "triple_over_quadruple_in_%": 1.0}], "against_VASP": {"about": "How close VASP's PAW files can come. These are other runs than those above: r²SCAN without spin and with Fermi smearing of 0.3 eV, for the pair and its atoms, so that both codes treat spin and occupations alike. The values are free energies. VASP had its PBE-made files, a cubic box of 11 Å and the stated cutoff. Its error is against PySCF with all electrons, and includes those of its frozen cores, its overlapping spheres, its cutoff and its box, and that of PySCF's basis. The box's reached 3.5% in tests with Cs, at 3 eV. VASP's error is given as a percentage only where the all-electron repulsion is over 3 eV. A null is a run that didn't converge or finish, as VASP's may not where its spheres overlap far.", "values": [{"distance_Å": 1.1, "all_electrons_eV": 125.0, "VASP_eV": {"As and Pt at 400 eV": 71.87, "As_d and Pt_pv at 400 eV": 116.6, "As_sv_GW and Pt_sv_GW at 900 eV": 134.6}, "error_in_%": {"As and Pt at 400 eV": -42.5, "As_d and Pt_pv at 400 eV": -6.7, "As_sv_GW and Pt_sv_GW at 900 eV": 7.8}}, {"distance_Å": 1.2, "all_electrons_eV": 75.86, "VASP_eV": {"As and Pt at 400 eV": 49.91, "As_d and Pt_pv at 400 eV": 69.42, "As_sv_GW and Pt_sv_GW at 900 eV": 79.29}, "error_in_%": {"As and Pt at 400 eV": -34.2, "As_d and Pt_pv at 400 eV": -8.5, "As_sv_GW and Pt_sv_GW at 900 eV": 4.5}}, {"distance_Å": 1.3, "all_electrons_eV": 45.11, "VASP_eV": {"As and Pt at 400 eV": 33.41, "As_d and Pt_pv at 400 eV": 40.96, "As_sv_GW and Pt_sv_GW at 900 eV": 46.55}, "error_in_%": {"As and Pt at 400 eV": -25.9, "As_d and Pt_pv at 400 eV": -9.2, "As_sv_GW and Pt_sv_GW at 900 eV": 3.2}}, {"distance_Å": 1.4, "all_electrons_eV": 25.73, "VASP_eV": {"As and Pt at 400 eV": 20.86, "As_d and Pt_pv at 400 eV": 23.55, "As_sv_GW and Pt_sv_GW at 900 eV": 26.42}, "error_in_%": {"As and Pt at 400 eV": -18.9, "As_d and Pt_pv at 400 eV": -8.5, "As_sv_GW and Pt_sv_GW at 900 eV": 2.7}}, {"distance_Å": 1.5, "all_electrons_eV": 13.46, "VASP_eV": {"As and Pt at 400 eV": 11.56, "As_d and Pt_pv at 400 eV": 12.59, "As_sv_GW and Pt_sv_GW at 900 eV": 13.78}, "error_in_%": {"As and Pt at 400 eV": -14.1, "As_d and Pt_pv at 400 eV": -6.5, "As_sv_GW and Pt_sv_GW at 900 eV": 2.3}}, {"distance_Å": 1.6, "all_electrons_eV": 5.709, "VASP_eV": {"As and Pt at 400 eV": 4.993, "As_d and Pt_pv at 400 eV": 5.499, "As_sv_GW and Pt_sv_GW at 900 eV": 5.841}, "error_in_%": {"As and Pt at 400 eV": -12.5, "As_d and Pt_pv at 400 eV": -3.7, "As_sv_GW and Pt_sv_GW at 900 eV": 2.3}}, {"distance_Å": 1.8, "all_electrons_eV": -2.047, "VASP_eV": {"As and Pt at 400 eV": -2.146, "As_d and Pt_pv at 400 eV": -2.008, "As_sv_GW and Pt_sv_GW at 900 eV": -2.018}}, {"distance_Å": 2.0, "all_electrons_eV": -4.567, "VASP_eV": {"As and Pt at 400 eV": -4.571, "As_d and Pt_pv at 400 eV": -4.554, "As_sv_GW and Pt_sv_GW at 900 eV": -4.546}}, {"distance_Å": 2.2, "all_electrons_eV": -4.887, "VASP_eV": {"As and Pt at 400 eV": -4.87, "As_d and Pt_pv at 400 eV": -4.88, "As_sv_GW and Pt_sv_GW at 900 eV": -4.867}}, {"distance_Å": 2.4, "all_electrons_eV": -4.37, "VASP_eV": {"As and Pt at 400 eV": -4.348, "As_d and Pt_pv at 400 eV": -4.362, "As_sv_GW and Pt_sv_GW at 900 eV": -4.349}}]}, "run_times": ["a free atom's levels in PySCF, in r²SCAN and then Hartree–Fock, to choose its frozen core, 2 runs (1 atoms): 3 to 10 s each on 16 vCPUs (AMD EPYC, Intel Xeon).", "all-electron runs of a free atom in PySCF: a search of its configurations in r²SCAN, and then LDA, PBE0, ωB97M-V, Hartree–Fock, MP2 and CCSD(T), 2 runs (1 atoms): 23 to 421 s each on 16 vCPUs (AMD EPYC).", "all-electron runs of the pair at each distance in PySCF: a search of its configurations in r²SCAN, and then LDA, PBE0, ωB97M-V, Hartree–Fock, MP2 and CCSD(T) (2 atoms): 3,600 s on 32 vCPUs (AMD EPYC).", "a search of the pair's configurations, in all-electron Hartree–Fock in PySCF (2 atoms): 1,583 s on 32 vCPUs (AMD EPYC).", "all-electron runs of a free atom in PySCF, from each high-spin filling of its s and d orbitals: r²SCAN, LDA, PBE0, ωB97M-V, Hartree–Fock, MP2 and CCSD(T) (1 atoms): 360 s on 16 vCPUs (AMD EPYC).", "all-electron r²SCAN single points without spin in PySCF, of the pair and its atoms (2 atoms): 223 s on 16 vCPUs (AMD EPYC)."]}